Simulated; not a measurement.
{"formula": "HfSnSe4", "space_group": "P2/m", "property": "orbital make-up of the electronic states", "method": {"name": "r²SCAN+rVV10, with Löwdin's projections of the states", "program": "our DFT code", "known_error": "In our tests on 61 crystals, our DFT code and VASP agreed within 0.05 eV on a centre and 1 point on a share nine times in ten, but another choice of orbitals often changes a share by 10 to 60% of itself, and typically moves a centre by 0.1 eV, or by 0.3 for an early metal's d and 0.7 for a metal's p."}, "notes": ["Our DFT code projects the states on free atoms' orbitals, made orthogonal by Löwdin's method, and our own script averages over energy, so counts and shares are approximate.", "A shell's centre is the mean energy of the middle 80% of its filled states, over all its element's atoms, and its marks are the means around their 10% and 90% points. Its count includes its share of the bonds, so a formally empty shell has one too.", "Energies are from the Fermi level, and states are counted down to −17 eV. A shell may have gaps between its marks, so its centre is a mean and needn't be a level. Weight in a distant band can pull a mark far out, and the centre too.", "Densities of states are of both spins, and are converged to about 5%, except beside narrow peaks and in dips. Those at the Fermi level are averaged over about 0.1 eV, so beside a steep edge they take in its tail.", "The rest of the states lies in shells that aren't named, such as most elements' outer s, or in no orbital, as between the atoms. Most metals' empty p shells aren't projected on, so their neighbours' counts and shares take in part of that weight.", "These states are calculated without spin–orbit coupling, which would split Hf 5d, Se 4p and Sn 5p."], "values": {"filled_shells": {"Hf 5d": {"electrons_per_atom": 2.5, "centre_eV": null, "lower_mark_eV": null, "upper_mark_eV": -1.2}, "Sn 5s": {"electrons_per_atom": 1.3, "centre_eV": -7.75, "lower_mark_eV": -13.5, "upper_mark_eV": -5.4}, "Sn 5p": {"electrons_per_atom": 2.0, "centre_eV": null, "lower_mark_eV": null, "upper_mark_eV": -2.1}, "Se 4p": {"electrons_per_atom": 4.5, "centre_eV": -2.25, "lower_mark_eV": -4.6, "upper_mark_eV": -0.6}}, "states_at_the_fermi_level_per_eV_per_atom": 0.12, "mean_states_per_eV_per_atom_in_ranges_from_the_fermi_level": {"−1.5 to 0 eV": 0.75, "−0.3 to 0 eV": 0.3, "0 to 0.3 eV": 0.063, "0 to 1.5 eV": 0.17}, "shares_at_the_fermi_level_percent": {"Se 4p": 80, "Hf 5d": 8, "Sn 5s": 8, "Sn 5p": 1, "the rest": 3}, "states_at_the_fermi_level_per_eV_per_atom_of_its_element": {"Hf 5d": 0.061, "Sn 5s": 0.055, "Sn 5p": 0.007, "Se 4p": 0.15}}, "structure": {"cell": {"a": 6.652, "b": 3.78, "c": 6.201, "beta": 91.49}, "sites": [["Hf", "1a", 0, 0, 0], ["Sn", "1e", 0.5, 0.5, 0], ["Se", "2m", 0.3273, 0, 0.7484], ["Se", "2n", 0.1634, 0.5, 0.2532]], "relaxed_in": "r²SCAN+rVV10", "starting_structure": "a calculated one from the Alexandria database"}, "ground_state": {"method": "r²SCAN+rVV10", "program": "our DFT code", "energy_above_hull_meV_per_atom": 56, "magnetic_order": "none"}, "notes_on_the_results": {"notes": ["Part of Hf 5d lies far down, among the s bands, which pull its lower mark down to −11.0 eV, and can pull its centre too, which comes out at −3.33 eV, so neither is given as a value.", "Part of Sn 5p lies far down, among the s bands, which pull its lower mark down to −12.9 eV, and can pull its centre too, which comes out at −5.51 eV, so neither is given as a value.", "Within 1.5 eV of the Fermi level the density of states, per eV and atom and averaged over about 0.1 eV, is highest (1.12) at −0.90 eV. Within 1.5 eV of the Fermi level it is lowest (0.059) at +0.15 eV."]}, "run_times": {"this_property": ["Our DFT code, r²SCAN+rVV10 single point with density of states (6 atoms, 324 k-points, 1,870-point k-mesh for the density of states): 28 s on 16 vCPUs (AMD EPYC)."]}}